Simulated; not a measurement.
{"formula": "Zr3PtS", "space_group": "Cmcm", "property": "plasma frequency and Fermi velocity", "method": {"name": "r²SCAN", "program": "The DFT code and BoltzTraP2 26.3.1", "known_error": "In our tests on 28 metals, its plasma frequencies missed the measured ones by 13% in the median and were mostly too high, most of all in the magnets Fe and FeSn, at 1.7 and 2.6 times the measured."}, "notes": ["BoltzTraP2 interpolated the bands from 484 irreducible k-points. The sums over the Fermi surface are at 300 K, without spin–orbit coupling. The plasma frequency is Drude's, unscreened. All electrons are taken to have one mean free path λ, which isn't calculated. Correlations that make electrons heavier are left out."], "structure": {"cell": {"a": 3.595, "b": 11.687, "c": 9.427}, "sites": [["Zr", "4c", 0, 0.0701, 0.25], ["Zr", "8f", 0, 0.3536, 0.0673], ["Pt", "4c", 0, 0.7472, 0.25], ["S", "4a", 0, 0, 0]], "relaxed_in": "r²SCAN", "starting_structure": "a calculated one from the Open Quantum Materials Database"}, "values": {"plasma_frequency_eV": 3.33, "rms_fermi_velocity_1e5_m_per_s": 3.41, "resistivity_times_mean_free_path_1e-16_ohm_m2": 16.4, "lowest_plasma_frequency_eV": 2.85, "highest_plasma_frequency_eV": 4.04, "resistivity_times_mean_free_path_along_best_axis_1e-16_ohm_m2": 12.6, "resistivity_times_mean_free_path_along_worst_axis_1e-16_ohm_m2": 20.3}, "ground_state": {"method": "r²SCAN", "program": "dft", "energy_above_hull_meV_per_atom": 0, "magnetic_order": "none"}, "notes_on_the_results": {"notes": ["The plasma frequency is 4.04 eV along a, 2.96 along c and 2.85 along b, with a root mean square of 3.33. On their own k-mesh, these sums have 0.72 states per eV and atom at the Fermi level.", "The resistivity times λ is 12.6 × 10⁻¹⁶ Ω m² along a, 18.2 along c and 20.3 along b, with a harmonic mean of 16.4."]}, "run_times": {"this_property": ["r²SCAN single point with band energies, 5 runs (10 atoms, 288 k-points): from 10 s (bands at 88 k-points) to 25 s (bands at 320 k-points) on 16 vCPUs (AMD EPYC), summing to 87 s.", "BoltzTraP2, band interpolation and Boltzmann transport, 3 runs (10 atoms, 8 bands): from 3 s (88 irreducible k-points) to 4 s (484 irreducible k-points) on 4 vCPUs (Intel Xeon), summing to 10 s.", "Together these used 24 vCPU-minutes."]}}